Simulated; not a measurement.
{"material": "amorphous Si₈₂Al₁₈ oxide", "nominal_atomic_percent": {"Al": 6.19, "O": 65.64, "Si": 28.18}, "how_its_cells_were_made": "The learned potential PET-MAD-S 1.6 cooled 6 melts of about 99 atoms (starting temperature 3800 to 4400 K) at 83 to 97 K/ps, with its pressure corrected to DFT's, to 45% of their starting temperature, and then to 300 K in a few ps. VASP, in r²SCAN+rVV10 without spin, then relaxed each glass's atoms and volume at 0 K. Springs kept the hot anions from pairing. So fast a quench leaves more disorder than a real glass has, and the composition may really crystallise or unmix.", "cell": "Number 4 of 6. One cell's values scatter about the glass's.", "atoms_in_the_cell": {"Al": 6, "O": 65, "Si": 28}, "structure": {"method": "A learned potential's quench, last relaxed in r²SCAN+rVV10 by our DFT code.", "cubic_cell_side_angstrom": 11.343, "positions_angstrom": {"Al": [[6.12, 3.29, 0.87], [9.24, 11.1, 0.85], [10.48, 11.25, 7.09], [8.8, 8.64, 0.01], [0.87, 0.89, 0.68], [6.1, 6.34, 6.5]], "O": [[3.47, 9.27, 1.46], [3.74, 2.6, 3.44], [1.91, 10.62, 9.28], [3.28, 6.64, 0.93], [8.36, 0.7, 1.93], [9.4, 3.02, 2.74], [4.04, 1.67, 9.32], [2.0, 1.52, 7.85], [10.62, 0.71, 3.14], [1.25, 8.48, 5.33], [8.62, 0.81, 9.39], [5.88, 2.08, 11.05], [3.93, 5.29, 3.1], [6.97, 1.51, 6.64], [4.38, 1.78, 6.72], [1.07, 8.04, 1.23], [4.16, 9.41, 8.51], [6.64, 6.12, 4.87], [5.97, 8.01, 7.02], [1.51, 4.14, 3.2], [7.11, 5.5, 7.66], [11.16, 10.71, 5.64], [6.16, 0.11, 9.34], [10.4, 0.85, 0.0], [2.65, 8.4, 10.45], [9.98, 4.78, 0.76], [0.88, 2.07, 4.72], [4.64, 5.42, 6.4], [1.79, 8.4, 7.96], [1.4, 1.65, 2.12], [9.56, 1.33, 6.82], [11.12, 0.83, 8.79], [7.84, 9.61, 8.63], [6.04, 9.59, 1.8], [8.38, 1.22, 4.47], [2.18, 6.27, 6.6], [9.85, 3.04, 10.0], [9.23, 6.03, 4.87], [8.92, 7.37, 7.78], [5.52, 7.04, 2.18], [8.72, 5.42, 9.76], [3.65, 8.58, 6.11], [9.93, 9.45, 1.16], [8.09, 10.34, 11.07], [9.73, 8.29, 10.01], [5.52, 1.0, 4.55], [4.55, 11.07, 11.25], [4.45, 0.3, 2.36], [2.58, 4.1, 5.27], [0.87, 10.58, 1.09], [11.16, 4.4, 5.36], [7.55, 7.72, 0.67], [10.26, 9.76, 7.88], [8.61, 3.5, 5.62], [7.74, 7.86, 3.26], [5.17, 4.73, 0.84], [1.63, 10.97, 3.95], [6.1, 2.5, 2.41], [7.9, 3.76, 0.53], [11.25, 9.21, 3.31], [3.08, 3.85, 7.81], [8.07, 5.33, 2.69], [1.51, 1.54, 10.56], [5.39, 10.62, 6.53], [9.73, 5.02, 7.38]], "Si": [[0.66, 9.82, 4.62], [9.15, 4.28, 10.78], [8.37, 1.91, 5.94], [6.71, 8.09, 1.99], [1.43, 0.79, 9.16], [8.56, 5.84, 8.16], [2.66, 9.2, 9.07], [5.12, 0.92, 10.29], [2.62, 8.1, 0.69], [5.01, 1.59, 3.16], [3.11, 4.04, 3.57], [0.17, 9.3, 1.73], [3.17, 4.98, 6.64], [9.25, 8.74, 8.54], [7.9, 6.38, 3.97], [4.87, 9.15, 7.04], [7.62, 10.89, 9.56], [4.51, 5.91, 1.69], [10.0, 1.44, 9.85], [9.62, 4.75, 5.8], [0.99, 3.65, 4.66], [3.45, 2.26, 7.93], [9.15, 1.43, 3.1], [0.87, 0.99, 3.48], [4.65, 10.38, 1.39], [5.57, 0.84, 6.14], [2.22, 7.91, 6.48], [8.88, 4.26, 1.87]]}}, "density": {"method": "The volume that VASP's r²SCAN+rVV10 gave after the learned potential's quench.", "known_error": "It was 4% from the measured density (root mean square) in 45 oxide glasses and dense films.", "g_per_cm3": 2.26}, "thermal_conductivity": {"method": "Calculated by the harmonic theory of Allen and Feldman, in r²SCAN+rVV10 without spin, by our plane-wave PAW DFT code. That relaxed the cell's atoms again at its volume, to 0.003 eV/Å, and found its force constants by perturbation theory, at 500 eV and Γ. They were interpolated to 4×4×4 wavevectors, with the long-ranged forces of the Born charges. A mode's diffusivity sums its couplings to the others by the heat flux, and we gave that sum's delta function a Gaussian's standard deviation of 1.5 meV, which is four spacings of the lower half of the modes. The modes have Bose–Einstein statistics, and the structure is frozen at every temperature. Anharmonicity, the long free paths of sound waves, any electrons' heat and a film's interfaces are left out.", "known_error": "It usually reads low, and it failed its check on films. For about 55 bulk oxide glasses at room temperature, it gave a median 0.8 of the measured value, and 0.65 to 1.1 for eight in ten. About a quarter of those were measured as diffusivities, which we multiplied by our own heat capacities. For 19 oxide and nitride films the median was 0.8 too, but that range was 0.5 to 1.6, and it predicted the changes between one laboratory's films no better than assuming none. In–Zn and In–Ga–Zn oxides read 0.45 to 0.75, and no oxide of Hf or Zr could be checked. Other temperatures are nearly unchecked, and the cold values can be much lower still, as Si₃N₄'s was at 100 K.", "at_300_k_w_per_m_k": 0.951, "along_x_y_and_z_at_300_k_w_per_m_k": [0.77, 1.06, 1.02], "by_temperature_w_per_m_k": {"100 K": 0.469, "150 K": 0.654, "200 K": 0.784, "250 K": 0.879, "300 K": 0.951, "400 K": 1.05, "500 K": 1.11, "600 K": 1.15}}, "dielectric_response": {"method": "Perturbation theory in r²SCAN+rVV10 by our DFT code, on a shifted 2×2×2 mesh, with the ions' part from the harmonic modes at Γ. One soft mode can dominate that part in a cell.", "known_error": "These weren't themselves checked against measurements. In 356 oxide cells both constants were a median 2% above those of a method in VASP, whose static constant erred by about 25% against measured oxides. That one was 1.6 to 1.8 times too high for five of nine films with much La or Zr, and only 0.4 to 0.6 of the four highest measured constants, those of Nb₂O₅, SrTa₂O₆, LaLuO₃ and a bismuth borate.", "electronic_dielectric_constant": 2.19, "static_dielectric_constant": 4.12, "mean_born_charges_e": {"Al": 2.6, "O": -1.61, "Si": 3.18}}, "run_times": ["r²SCAN+rVV10 relaxation, perturbation theory with a field and Allen–Feldman sums in our DFT code (99 atoms): 434 s on 16 vCPUs (AMD EPYC)."]}